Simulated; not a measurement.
{"series": "The residual resistivity of Ru (hcp) with Zr on sites of Ru", "what_changes": "their number", "about": "These values are gathered from the members' own records, and the series may have further members that aren't given here. A pair of members is compared in the methods that have both. The methods disagree on it if two put it in opposite orders, each by more than any stated margin, and it's otherwise too close to tell if one is within that margin. Signs are counted likewise. A percentage is null where the mean size is within the margin. Agreement between methods doesn't show that they're right.", "quantities": [{"quantity": "the residual resistivity, in µΩ·cm", "methods_and_checks": ["The Kubo–Greenwood formula on plane-wave DFT in VASP, with our own extrapolation from an added scattering rate η to none, in three random supercells of about 200 sites, with their atoms at rest after relaxations by a learned potential and then PBEsol. The cells' scatter leaves a value unsure by several per cent or more, in all the methods alike, so close members' order is unsure. We didn't calculate whether a crystal would hold so much disorder. We compared about 680 of our results with about 3 defects for each 100 sites, in PBEsol, with the dilute limit by another method and program, which they needn't match exactly. In hosts with ample carriers, about 530 defects with no spin gave a median of 0.99 times that limit, with four fifths between 0.78 and 1.22 times, and all between 0.3 and 2.5. Another 70 weak scatterers, whose limit is under 5 µΩ·cm, gave 0.8 to 2.3 times, and 34 that were run with spin 0.2 to 1.9. In semimetals and other hosts with few carriers, 46 gave 0.1 to 3.3 times. That leaves out the cases that we call unresolved and ten whose guests lay in another place, and no larger amount was compared. The functionals share these errors, so their spread is no bound on them. This method narrowly passed its lab check on crystals. r²SCAN (or PBEsol, for three with moments) was off by a factor of 1.32 on average, where our limit for passing is 1.35, against the measured residual resistivities of 21 crystals with 2 to 26% of vacancies or solutes. It gave 0.6 to 1.3 times the measured value, but 3.5 times for one nitride whose perfect crystal is unstable. It put in the right order all ten pairs that differ only in amount, and whose measured values differ by over 20%. None had interstitials or exchanged atoms, and none was of NiAl, TiN, Ru, Mo, Rh or Ir."], "members": [{"member": "3.1 for each 100 of all its sites", "r²SCAN": 13.1, "PBEsol": 13.1, "LDA": 12.9}, {"member": "6.2 for each 100 of all its sites", "r²SCAN": 27.6, "PBEsol": 27.4, "LDA": 27.5}, {"member": "12.0 for each 100 of all its sites", "r²SCAN": 53.5, "PBEsol": 52.5, "LDA": 51.9}], "agreement": {"margin": 2.0, "all methods": {"on_each_member's_sign": {"agree": 3, "disagree": 0}, "on_each_pair's_order": {"agree": 3, "disagree": 0}}, "PBEsol against r²SCAN": {"on_each_member's_sign": {"agree": 3, "disagree": 0}, "on_each_pair's_order": {"agree": 3, "disagree": 0}, "mean_difference": -0.4, "mean_absolute_difference_as_percent_of_the_mean_size": 1.3, "mean_absolute_difference_in_changes_between_members_as_percent_of_their_mean_size": 2.5}, "LDA against r²SCAN": {"on_each_member's_sign": {"agree": 3, "disagree": 0}, "on_each_pair's_order": {"agree": 3, "disagree": 0}, "mean_difference": -0.633, "mean_absolute_difference_as_percent_of_the_mean_size": 2.0, "mean_absolute_difference_in_changes_between_members_as_percent_of_their_mean_size": 3.7}}}]}